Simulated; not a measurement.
{"formula": "Y7Pd2Se2", "space_group": "Imm2", "property": "electric field gradients and quadrupole couplings", "method": {"name": "r²SCAN", "program": "dft", "known_error": "In our tests on 74 crystals, none a known magnet or with a U, 83 quadrupole couplings lay typically 10% from the measured ones, but small ones can be far off, and in four salts with nearly degenerate d orbitals Fe's Mössbauer splittings were mostly 1.6 to 3 times too large."}, "notes": ["The gradients are for atoms at rest. Vzz is the tensor's principal value of largest size. A site's number counts its element's sites in the structure's order.", "The gradients are those of the magnetic state, whose order, uneven filling of the orbitals or slight distortion can give a site a gradient or an asymmetry that the structure's symmetry forbids. Where it makes a site's atoms differ, the largest is given."], "caution": "Some of these results are doubtful; see the notes after them.", "values": {"sites": {"Y1": {"Vzz_1e21_V_per_m2": 7.62, "asymmetry": 0.3}, "Y2": {"Vzz_1e21_V_per_m2": 3.38, "asymmetry": 0.88}, "Y3": {"Vzz_1e21_V_per_m2": 5.68, "asymmetry": 0.44}, "Y4": {"Vzz_1e21_V_per_m2": 0.48, "asymmetry": 0.29}, "Pd": {"Vzz_1e21_V_per_m2": null}, "Se1": {"Vzz_1e21_V_per_m2": -5.47, "asymmetry": 0.87, "Vzz_axis": "along a"}, "Se2": {"Vzz_1e21_V_per_m2": -1.21, "asymmetry": 0.78, "Vzz_axis": "along a"}}}, "structure": {"cell": {"a": 3.881, "b": 15.317, "c": 9.543}, "sites": [["Y", "2a", 0, 0, 0], ["Y", "4d", 0, 0.1195, 0.4048], ["Y", "4d", 0, 0.3151, 0.6105], ["Y", "4d", 0, 0.3651, 0.2513], ["Pd", "4d", 0, 0.2406, 0.9129], ["Se", "2a", 0, 0, 0.6523], ["Se", "2b", 0, 0.5, 0.7506]], "relaxed_in": "r²SCAN", "starting_structure": "a calculated one, made by putting other elements into a structure from the Materials Project or the Crystallography Open Database and relaxing it with the learned potential PET-OMat"}, "ground_state": {"method": "r²SCAN", "program": "dft", "energy_above_hull_meV_per_atom": 22, "magnetic_order": "ferromagnetic", "kind_of_order_is_decided_in_this_method": false}, "notes_on_the_results": {"notes": ["In 10²¹ V/m², Vzz comes out as +10.8 (asymmetry 0.61) at Pd. That isn't given as a value, since it's what is left of large parts that cancel, on which our codes have disagreed.", "By Löwdin's projections, Se1's p orbital along the axis of Vzz holds 1.61 electrons, and the two across it 1.56 each on average; Se2's p orbital along the axis of Vzz holds 1.58 electrons, and the two across it 1.57 each on average. These counts move charge from anions to cations, so they compare only between sites with like neighbours, and to about 0.03 electron. In our tests an imbalance of under 0.2 electron followed the gradient poorly.", "At Y1, Y2, Y3 and Y4, a coarser mesh of k-points may change the gradient by up to a quarter, or by 0.04 × 10²¹ V/m² where it is small.", "Where the asymmetry is near 1, Vzz's sign and axis say little.", "The remaining notes are on the crystal's structure and ground state.", "The magnetic order is undecided, since the lowest states are too close to rank with confidence. DFT often gives a metal weak moments that the real one lacks, so this one's may not be real."]}, "run_times": {"this_property": ["r²SCAN single point with electric field gradients, 2 runs (11 atoms, spin-polarised): 5.6 min (320 k-points) and 26 min (864 k-points) on 16 vCPUs (AMD EPYC).", "r²SCAN single point (11 atoms, 320 k-points, spin-polarised): 6.6 min on 16 vCPUs (AMD EPYC).", "Together these used 10 vCPU-hours."]}}